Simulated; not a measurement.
{"formula": "K2PaNpSe4", "space_group": "P2/m", "property": "band gap", "method": {"name": "HSE06, without phonons or spin–orbit coupling", "program": "dft"}, "notes": ["HSE06 exaggerates a metal's splitting of the spins, and can make a half-metal of one that really has no such gap, or no moments.", "The calculation keeps the crystal's symmetry, so it could miss a gap that needs orbitals or charges to order, or atoms to pair.", "The remaining notes are on the crystal's structure and ground state.", "Few compounds of Pa have been made, so a missing competing phase is likelier than usual.", "A partly filled 5f shell has several states in r²SCAN, and a calculation can end in one that is up to 0.1 eV per atom above the lowest, with another gap and another ranking of the magnetic orders.", "The ground state's moments on protactinium and neptunium are the spins alone, without the orbital moments that spin–orbit coupling brings. The real moments on protactinium and neptunium, and their order, may be quite different, or they may vanish.", "r²SCAN puts the filled 5f levels of protactinium and neptunium too high and the empty ones too low, which can close a gap, and then makes its magnetic order unreliable.", "r²SCAN+rVV10 can give a metal moments that are too large, or that the real one lacks, and can choose the wrong order."], "caution": "Some of these results are doubtful; see the notes after them.", "structure": {"cell": {"a": 7.361, "b": 4.19, "c": 8.021, "beta": 107.27}, "sites": [["K", "1a", 0, 0, 0], ["K", "1e", 0.5, 0.5, 0], ["Pa", "1f", 0, 0.5, 0.5], ["Np", "1g", 0.5, 0, 0.5], ["Se", "2m", 0.2362, 0, 0.7149], ["Se", "2n", 0.2561, 0.5, 0.285]], "relaxed_in": "r²SCAN+rVV10", "starting_structure": "a calculated one from the Alexandria database"}, "values": {"band_gap_eV": 0.0, "gap_of_one_spin_eV": 3.22}, "ground_state": {"method": "r²SCAN+rVV10", "program": "dft", "energy_above_hull_meV_per_atom": 19, "band_gap_eV": 0.0, "band_gap_with_spin_orbit_eV": 0.0, "magnetic_order": "ferromagnetic"}, "notes_on_the_results": {"notes": ["It is a half-metal in HSE06: the minority spin has a gap of 3.22 eV, with the Fermi level about 3.1 eV above the gap's lower edge.", "HSE06's state is the lower of two that were found with the d or f orbitals filled differently, by 12 meV per atom.", "In r²SCAN+rVV10 it is a half-metal too.", "The remaining notes are on the crystal's structure and ground state.", "Spin–orbit coupling takes the ground state's density of states at the Fermi level from 0.32 to 0.45 per eV per atom."], "on_the_method": {"known_error": "In our tests HSE06 and r²SCAN disagreed on which magnets are half-metals, as on Co₂MnSi and Co₂FeSi, and we have no test of one spin's gap against measurement."}}, "run_times": {"this_property": ["HSE06 single point with band energies, 2 runs (8 atoms, 72 k-points, bands at 8 k-points, spin-polarised): 7.4 to 20 min each on 16 vCPUs (Intel Xeon).", "PBEsol+U single point, 3 runs (8 atoms, 12 k-points, spin-polarised): 13 to 68 s each on 4 vCPUs (Intel Xeon), summing to 1.7 min.", "PBEsol+U search for the lowest filling of the orbitals (8 atoms, 12 k-points, spin-polarised, light settings): 90 s on 4 vCPUs (Intel Xeon).", "Together these used 7.4 vCPU-hours."]}}